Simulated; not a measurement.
{"formula": "Pd2RhSe4", "space_group": "P-1", "property": "plasma frequency and Fermi velocity", "method": {"name": "r²SCAN", "program": "The DFT code and BoltzTraP2 26.3.1", "known_error": "In our tests on 28 metals, its plasma frequencies missed the measured ones by 13% in the median and were mostly too high, most of all in the magnets Fe and FeSn, at 1.7 and 2.6 times the measured."}, "notes": ["BoltzTraP2 interpolated the bands from 2243 irreducible k-points. The sums over the Fermi surface are at 300 K, without spin–orbit coupling. The plasma frequency is Drude's, unscreened. All electrons are taken to have one mean free path λ, which isn't calculated. Correlations that make electrons heavier are left out."], "values": {"plasma_frequency_eV": 2.94, "rms_fermi_velocity_1e5_m_per_s": 3.6, "resistivity_times_mean_free_path_1e-16_ohm_m2": 22.3, "lowest_plasma_frequency_eV": 2.67, "highest_plasma_frequency_eV": 3.23, "resistivity_times_mean_free_path_along_best_axis_1e-16_ohm_m2": 19.8, "resistivity_times_mean_free_path_along_worst_axis_1e-16_ohm_m2": 25.6}, "structure": {"cell": {"a": 3.937, "b": 6.245, "c": 6.289, "alpha": 64.55, "beta": 86.74, "gamma": 77.41}, "sites": [["Pd", "2i", 0.3371, 0.4522, 0.3114], ["Rh", "1a", 0, 0, 0], ["Se", "2i", 0.0923, 0.7777, 0.4412], ["Se", "2i", 0.4138, 0.2428, 0.0367]], "relaxed_in": "r²SCAN", "starting_structure": "a calculated one from the Alexandria database"}, "ground_state": {"method": "r²SCAN", "program": "dft", "energy_above_hull_meV_per_atom": 81, "magnetic_order": "none"}, "notes_on_the_results": {"notes": ["The plasma frequency is 3.23 eV at 8° from [1−1−1], 2.89 at 27° from the normal to the bc plane and 2.67 at 6° from [11−1], with a root mean square of 2.94. On their own k-mesh, these sums have 0.50 states per eV and atom at the Fermi level.", "The resistivity times λ is 19.8 × 10⁻¹⁶ Ω m² at 16° from [1−1−1], 22.2 at 20° from a and 25.6 at 14° from [01−1], with a harmonic mean of 22.3."]}, "run_times": {"this_property": ["r²SCAN single point with band energies, 6 runs (7 atoms, 360 k-points): from 9 s to 25 s (both of those: bands at 320 k-points) on 16 vCPUs, summing to 95 s.", "BoltzTraP2, band interpolation and Boltzmann transport, 3 runs (7 atoms): from 3 s (4 bands, 282 irreducible k-points) to 27 s (5 bands, 2,243 irreducible k-points) on 4 vCPUs (AMD EPYC), summing to 35 s.", "Together these used 28 vCPU-minutes."]}}